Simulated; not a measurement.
{"formula": "SrCaSn", "space_group": "Pnma", "property": "electric field gradients and quadrupole couplings", "method": {"name": "r²SCAN", "program": "dft", "known_error": "In our tests on 74 crystals, 83 quadrupole couplings of various elements lay typically 10% from the measured ones, and within 25% four times in five, though small ones can be far off."}, "notes": ["The gradients are for atoms at rest. Vzz is the tensor's principal value of largest size. A coupling is the size of eQVzz/h, for the isotope's tabulated quadrupole moment Q (Stone, IAEA, INDC(NDS)-0833, 2021).", "Spin–orbit coupling is left out, which can move the gradients at and beside Sn. In our tests it moved some heavy elements' by next to nothing, and Bi's in Bi₂Se₃ by over half."], "caution": "Some of these results are doubtful; see the notes after them.", "structure": {"cell": {"a": 8.455, "b": 5.17, "c": 9.608}, "sites": [["Sr", "4c", 0.0211, 0.25, 0.182], ["Ca", "4c", 0.1488, 0.25, 0.5714], ["Sn", "4c", 0.2653, 0.25, 0.8916]], "relaxed_in": "r²SCAN", "starting_structure": "a measured one from the Crystallography Open Database"}, "values": {"sites": {"Sr": {"Vzz_1e21_V_per_m2": 2.71, "asymmetry": 0.45, "isotope": "87Sr", "quadrupole_coupling_size_MHz": 20.0, "highest_NQR_line_MHz": 3.27}, "Ca": {"Vzz_1e21_V_per_m2": 0.79, "asymmetry": 0.19, "Vzz_axis": "at 80° to its shortest bond (to Sn)", "isotope": "43Ca", "quadrupole_coupling_size_MHz": 0.775, "highest_NQR_line_MHz": 0.165}, "Sn": {"Vzz_1e21_V_per_m2": -2.16, "asymmetry": 0.97}}}, "ground_state": {"method": "r²SCAN", "program": "dft", "energy_above_hull_meV_per_atom": 0, "magnetic_order": "none"}, "notes_on_the_results": {"notes": ["Where the asymmetry is near 1, Vzz's sign and axis say little.", "The remaining notes are on the crystal's structure and ground state.", "At its size, the gap in r²SCAN is typically 20 to 40% too narrow, by our tests, and can be under half the real one."]}, "run_times": {"this_property": ["r²SCAN single point with electric field gradients (12 atoms, 90 k-points): 11 s on 4 vCPUs (AMD EPYC)."]}}